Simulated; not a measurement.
{"formula": "Cs2TiSe3", "space_group": "C2/m", "property": "relaxed structure and formation energy", "method": {"name": "r²SCAN+rVV10", "program": "dft"}, "notes": ["The hull is built from a list of measured and predicted phases of these elements, in the same method. Most of those were relaxed by a learned potential and then loosely by DFT, which in a few left the potential's cell as it was.", "In our tests the cohesive energies of 22 transition metals missed by 0.4 eV per atom on average, and a compound carries its elements' errors in proportion.", "A label such as Cs1 counts that element's sites, in the structure's order.", "The formation energy is relative to bcc Cs, ω-Ti (lower in r²SCAN+rVV10 than its usual form) and trigonal Se.", "The gap in r²SCAN+rVV10 is typically 20 to 30% too narrow, by our tests."], "structure": {"cell": {"a": 14.19, "b": 7.417, "c": 10.275, "beta": 122.85}, "sites": [["Cs", "4i", 0.0847, 0, 0.3626], ["Cs", "4i", 0.3047, 0, 0.1821], ["Ti", "4i", 0.3868, 0, 0.8239], ["Se", "4g", 0, 0.2533, 0], ["Se", "4i", 0.2053, 0, 0.772], ["Se", "4i", 0.3883, 0, 0.5986]], "relaxed_in": "r²SCAN+rVV10", "before_relaxation": {"source": "a calculated one, made by putting other elements into a structure from the Materials Project or the Crystallography Open Database and relaxing it with the learned potential PET-OMat", "space_group": "C2/m", "cell": {"a": 14.84, "b": 7.585, "c": 10.635, "beta": 124.45}, "sites": [["Cs", "4i", 0.0827, 0, 0.3621], ["Cs", "4i", 0.316, 0, 0.1879], ["Ti", "4i", 0.3848, 0, 0.8258], ["Se", "4g", 0, 0.2584, 0], ["Se", "4i", 0.2081, 0, 0.7741], ["Se", "4i", 0.3815, 0, 0.6027]]}}, "values": {"formation_energy_eV_per_atom": -1.493, "energy_above_hull_meV_per_atom": 24, "cohesive_energy_eV_per_atom": 3.92, "band_gap_eV": 1.41, "gap_is_direct": true, "least_direct_gap_eV": 1.41, "density_g_per_cm3": 4.03, "volume_Å3_per_atom": 37.85, "magnetic_order": "none", "dimensions_of_bonding": 3, "is_polar": false, "nearest_neighbours_Å": {"Ti–Se": 2.33, "Cs–Se": 3.56}, "neighbours": {"Cs1": "7 Se at 3.56 to 3.74 Å", "Cs2": "7 Se at 3.65 to 4.12 Å [2 more Se at 4.49 Å]", "Ti": "4 Se (2 at 2.33 and 2 at 2.46 Å) [TiSe₄ tetrahedron, angles 96 to 112°]", "Se1": "2 Ti at 2.46 Å (84° apart) and 4 Cs (2 at 3.74 and 2 at 4.12 Å)", "Se2": "1 Ti at 2.33 Å and 5 Cs at 3.56 to 3.75 Å", "Se3": "1 Ti at 2.33 Å and 5 Cs at 3.62 to 3.77 Å"}, "shortest_distances_of_other_pairs_Å": {"Ti–Ti": 3.29}, "lowest_mixture_of_other_formulas": [{"formula": "Cs4TiSe4", "space_group": "P-43n", "share_of_atoms": 0.667, "formation_energy_eV_per_atom": -1.51, "structure_is_by_analogy": true}, {"formula": "CsTi4Se8", "space_group": "C2/m", "share_of_atoms": 0.241, "formation_energy_eV_per_atom": -1.382, "structure_is_by_analogy": true}, {"formula": "CsTiSe3", "space_group": "P-1", "share_of_atoms": 0.093, "formation_energy_eV_per_atom": -1.303, "structure_is_by_analogy": true}], "energy_above_that_mixture_meV_per_atom": -32}, "notes_on_the_results": {"notes": ["DFT reaches this structure both by itself and after a learned potential has taken the relaxation's first steps. No distortion of lower symmetry was looked for, except any that an order of spins or orbitals brings, so the crystal may be unstable against one.", "Through its 4 Se, Ti shares an edge with 1 Ti. That count leaves out Cs.", "The crystal lies 24 meV per atom above another structure of this formula, one built by analogy with a form of Cs₂ZrSe₃, in space group Cmcm. That structure has a formation energy of −1.516 eV per atom and 34.3 Å³ per atom, and is listed with 12 atoms in its primitive cell. On its own mesh of k-points, that structure's gap is 1.2 eV in r²SCAN+rVV10.", "The relaxed crystal is itself among the listed phases, one from OQMD.", "No moments survive from a start with parallel spins.", "The band gap is direct, at Γ. The valence bands are as high at the zone-boundary point k = (1, 0, 0), to within 0.01 eV. Here k is in the reciprocal axes of the conventional cell."], "on_the_method": {"known_error": "On compounds with a large volume per atom in our tests, it missed measured formation enthalpies by 0.06 eV per atom and volumes by 1.7% on average. Its competing phases and elements may have used any of our builds. Put on one zero, their energies agreed within 0.13 meV per atom in nine of ten, but about one magnetic run in fifty ended in another state."}}, "run_times": {"relaxation_and_ground_state": ["The learned potential PET-MAD, first guess at the structure, which DFT may not use (12 atoms): 11 s on 4 vCPUs (AMD EPYC).", "r²SCAN+rVV10 single point, 2 runs (12 atoms, 24 k-points, spin-polarised): 31 to 32 s each on 4 vCPUs (Intel Xeon).", "r²SCAN+rVV10 relaxation, 3 runs (12 atoms): from 7 s (16 k-points, 5 steps) to 17 s (96 k-points, 2 steps) on 16 vCPUs (Intel Xeon), summing to 37 s.", "r²SCAN+rVV10 single point with band energies, 2 runs (12 atoms, 3×3×3 k-mesh): 9 s (bands at 21 k-points) and 18 s (bands at 65 k-points) on 16 vCPUs (Intel Xeon).", "Together these used 22 vCPU-minutes."]}}